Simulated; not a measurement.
{"material": "amorphous SiO₂/largely crystalline HfO₂ with an oxide layer of 50% C and 50% Sr", "family": "dipole layers between amorphous silica and largely crystalline hafnia", "design": {"dopant": "C", "codopant": "Sr", "share": 50}, "added_cations_1e14_per_cm2": {"C": 3.63, "Sr": 3.63}, "method": "Learned potentials made this structure. NEP89 quenched the two films, and PET-MAD relaxed them, and then, with every mass set to 25 u, melted the middle of the stack at 5000 K, held it at 3200 K for 4.5 ps, cooled it to 1400 K in 9 ps and then to 100 K, and relaxed it. r²SCAN at 500 eV (PAW, Γ point, dipole correction) then relaxed it for up to 12 steps, towards 0.12 eV/Å. Atoms tagged 0 stayed where the potentials put them, and those tagged 2 moved as one body. The undoped stacks' and crystalline oxides' values were calculated beforehand in the DFT code, with the same PAW files. A threshold shift is the vacuum step of a blank, which is the same stack with a layer of HfO₂, less this stack's. In trials with C alone, no chain of bonds joined the silica to the hafnia in 12 of 16 cells. The shift of such a cell is that of two separate faces with the oxide between them, and not of a bonded gate stack. About half of the carbon was free CO₂.", "check_against_measurements": "This method missed its check: for six elements, differences between mean shifts were 0.32 V off, where 0.25 was allowed and predicting no change gives 0.44. That supports a large change's direction, and not its size. The other quantities are unchecked. No measured shift was compared for C. Measured with Sr alone, in other stacks: the most negative of five caps of unknown dose (Kirsch et al., Applied Physics Letters, 2008), whose shifts were 0.25 to 0.6 V in size (Sivasubramani et al., VLSI Symposium 2007).", "limits": "There is no silicon channel, gate metal or fixed charge, and the layer was put at the interface by hand. The potentials have no explicit long-range electrostatics. PET-MAD's energies favour large dipoles more than r²SCAN's do, so it probably exaggerates differences between layers. The slab's free faces can set its gap. The melt's height is fixed by an assumed volume for each oxide, which the added thickness mostly repeats.", "note": "This is one small glass. Its step scatters from glass to glass by 0.6 to 1.2 V, depending on the layer, so only the mean of many is a prediction. A state's shares are as the DFT code divides it among the atoms, and another division would give other shares.", "zero_of_the_shifts": "The blank only adds HfO₂ to HfO₂, which should shift nothing, yet its vacuum step lies 0.26 ± 0.05 V from that of the stack with no layer, for an unknown cause. So the zero of these shifts is unsure by about that much, and those from the blank were mostly more negative than the measured ones.", "threshold_shift_of_all_cells_V": {"mean": -0.908, "standard_error": 0.102, "cells": 125, "mean_from_the_stack_with_no_layer": -0.639}, "r2SCAN": {"vacuum_step_hafnia_less_silica_eV": -1.876, "slab_gap_eV": 3.372, "highest_filled_state_shares": {"Si": 0.05, "O": 0.93, "Hf": 0.0, "Sr": 0.01, "C": 0.0}, "lowest_empty_state_shares": {"Si": 0.0, "O": 0.4, "Hf": 0.6, "Sr": 0.0, "C": 0.0}, "threshold_shift_V": 0.25, "largest_force_left_eV_per_angstrom": 0.315, "dopants": {"C": {"effective_coordination_number": 2.87, "oxygen_bond_angstrom": 1.278, "share_of_its_oxygens_on_Si": 0.25, "share_of_its_oxygens_on_Hf": 0.42}, "Sr": {"effective_coordination_number": 5.86, "oxygen_bond_angstrom": 2.513, "share_of_its_oxygens_on_Si": 0.25, "share_of_its_oxygens_on_Hf": 0.67}}, "Si_O_Si_bridges": 44, "oxygens_on_one_Si": 8, "O_O_bonds": 0}, "structure_from_the_learned_potentials": {"cell_angstrom": [10.5, 10.5, 30.0], "elements": "Si Si O O Si O O Si O Si Si Si O O O O Si Si O O O O Si O O O O O Si O Si O O O O O Si O Si O Si O O O O O O O O O Si O Si Si Si Si O Si O O O O O Si Si O O O O O O Si O O O O O O Hf O O O O O Hf O O Hf O Hf O O Hf O O O Hf Hf O Hf Hf O O Hf O O O O Hf Hf O Hf Hf Hf O O O O Hf O O O O O O O Hf O Hf Hf O O Hf O O O O Hf Hf Hf O Hf O O O Sr O O C O O Sr O Sr Sr O O C C O O O O C", "tags": "10011110111001011101001010100101101010011100011111101000111000010011101011221221211222222111112112122221121222212121111222111111212221212121112211111111111111111111", "positions_angstrom": [[9.334, 3.633, 11.802], [10.06, 7.42, 6.477], [2.42, 7.739, 7.615], [3.626, 7.954, 9.867], [0.121, 10.292, 13.856], [0.905, 3.477, 9.728], [6.595, 4.472, 10.808], [6.4, 3.985, 7.023], [5.614, 10.42, 10.972], [3.098, 10.483, 14.403], [8.11, 1.263, 12.544], [7.18, 6.887, 6.17], [9.618, 8.591, 7.528], [4.162, 0.523, 13.308], [2.889, 2.609, 8.539], [9.371, 0.718, 13.364], [1.458, 2.813, 11.103], [7.776, 4.606, 9.743], [6.654, 5.325, 6.08], [2.238, 8.343, 12.017], [2.307, 5.9, 5.819], [6.117, 7.909, 5.44], [5.189, 3.958, 11.434], [0.992, 3.598, 7.013], [4.967, 4.617, 12.853], [8.722, 7.001, 5.611], [7.726, 8.5, 14.175], [6.251, 1.048, 8.587], [8.091, 9.01, 7.893], [4.754, 7.558, 12.226], [3.432, 8.661, 8.465], [2.074, 1.343, 10.726], [3.739, 9.103, 15.068], [0.709, 1.144, 8.461], [0.797, 9.648, 10.269], [4.889, 4.062, 7.593], [9.104, 6.53, 11.356], [2.571, 5.163, 8.294], [4.986, 8.916, 6.065], [1.685, 0.232, 13.63], [1.651, 0.28, 9.496], [10.438, 9.033, 12.856], [0.806, 8.001, 5.573], [0.138, 6.085, 7.237], [6.625, 2.439, 6.442], [6.696, 0.871, 13.24], [7.956, 0.971, 10.944], [10.461, 7.301, 10.976], [0.14, 2.719, 12.037], [8.405, 6.093, 9.964], [3.46, 7.473, 11.387], [2.778, 10.134, 8.458], [0.734, 8.605, 11.522], [1.266, 2.675, 8.348], [3.678, 4.028, 8.659], [6.469, 0.862, 6.962], [4.226, 4.193, 10.141], [5.344, 0.876, 12.285], [8.21, 2.905, 12.742], [7.447, 4.266, 8.222], [7.717, 10.283, 6.906], [4.834, 8.659, 7.671], [3.55, 8.438, 5.378], [6.848, 0.255, 9.939], [1.484, 5.181, 7.068], [7.299, 7.582, 7.656], [2.394, 3.815, 12.005], [7.692, 9.477, 9.389], [0.019, 10.135, 15.448], [5.354, 0.035, 6.037], [2.921, 0.712, 15.89], [2.321, 7.546, 6.0], [2.348, 7.969, 20.934], [8.244, 7.265, 17.789], [3.592, 4.314, 24.571], [6.038, 7.808, 24.618], [10.342, 3.392, 19.621], [6.357, 6.056, 22.806], [7.474, 0.808, 23.086], [5.727, 8.353, 17.246], [3.636, 6.053, 22.61], [7.675, 0.76, 20.894], [7.913, 9.714, 18.773], [8.891, 9.556, 22.609], [7.475, 4.307, 23.092], [8.845, 7.808, 24.567], [3.591, 0.809, 24.561], [2.226, 7.805, 23.088], [6.033, 0.804, 24.611], [9.297, 3.562, 17.533], [10.335, 0.945, 20.576], [6.191, 5.831, 18.447], [9.074, 9.586, 20.448], [5.405, 9.824, 19.541], [8.839, 0.81, 24.563], [2.028, 1.908, 18.424], [6.554, 0.837, 18.862], [10.139, 6.056, 24.195], [10.329, 8.08, 20.071], [2.226, 4.307, 23.092], [4.891, 9.554, 24.19], [6.356, 2.558, 22.804], [1.111, 9.557, 22.808], [3.292, 6.06, 20.434], [4.741, 7.523, 20.13], [6.036, 4.303, 24.622], [2.382, 5.504, 13.474], [8.885, 2.561, 22.61], [4.888, 6.055, 24.198], [2.223, 0.808, 23.091], [3.636, 2.564, 22.612], [6.447, 7.946, 19.122], [7.477, 7.806, 23.092], [1.569, 2.324, 20.215], [1.107, 6.056, 22.801], [0.337, 9.949, 18.13], [2.981, 9.312, 18.448], [7.644, 8.065, 20.828], [8.897, 2.373, 20.567], [8.843, 4.314, 24.568], [3.639, 9.554, 22.606], [1.106, 2.557, 22.801], [2.561, 0.662, 20.932], [5.806, 0.595, 17.043], [9.597, 5.554, 18.219], [5.575, 5.687, 16.256], [1.213, 8.177, 18.684], [8.271, 4.178, 16.152], [10.138, 9.555, 24.197], [1.129, 0.82, 16.983], [0.788, 7.804, 24.618], [0.782, 0.808, 24.62], [4.888, 2.556, 24.197], [2.04, 4.295, 20.949], [0.786, 4.304, 24.618], [7.739, 4.13, 20.888], [3.595, 7.807, 24.56], [3.671, 9.478, 20.488], [10.137, 2.557, 24.195], [4.394, 9.718, 16.957], [4.68, 4.723, 20.48], [6.124, 3.906, 19.634], [6.362, 9.555, 22.798], [8.885, 6.058, 22.61], [8.885, 3.545, 10.257], [4.525, 6.73, 14.314], [8.152, 7.509, 12.241], [7.957, 2.46, 18.684], [5.824, 5.17, 17.349], [2.738, 5.908, 11.298], [10.392, 2.262, 16.622], [10.247, 5.678, 20.615], [9.471, 5.187, 12.23], [8.387, 9.3, 16.331], [6.728, 4.045, 14.461], [2.078, 6.368, 18.88], [5.73, 3.901, 17.554], [7.649, 7.451, 13.501], [9.38, 6.731, 17.725], [5.402, 2.117, 19.75], [10.373, 7.378, 17.211], [7.131, 6.379, 13.889], [5.208, 2.335, 11.641], [2.498, 5.128, 12.319]]}, "structure_after_r2SCAN": {"cell_angstrom": [10.5, 10.5, 30.0], "elements": "Si Si O O Si O O Si O Si Si Si O O O O Si Si O O O O Si O O O O O Si O Si O O O O O Si O Si O Si O O O O O O O O O Si O Si Si Si Si O Si O O O O O Si Si O O O O O O Si O O O O O O Hf O O O O O Hf O O Hf O Hf O O Hf O O O Hf Hf O Hf Hf O O Hf O O O O Hf Hf O Hf Hf Hf O O O O Hf O O O O O O O Hf O Hf Hf O O Hf O O O O Hf Hf Hf O Hf O O O Sr O O C O O Sr O Sr Sr O O C C O O O O C", "tags": "10011110111001011101001010100101101010011100011111101000111000010011101011221221211222222111112112122221121222212121111222111111212221212121112211111111111111111111", "positions_angstrom": [[9.312, 3.464, 11.804], [10.06, 7.42, 6.477], [2.42, 7.739, 7.615], [3.585, 7.929, 9.857], [-0.05, 10.123, 13.736], [0.884, 3.442, 9.744], [6.542, 4.24, 10.795], [6.4, 3.985, 7.023], [5.497, 10.411, 10.926], [2.855, 10.311, 14.306], [7.968, 1.174, 12.581], [7.18, 6.887, 6.17], [9.618, 8.591, 7.528], [3.988, 0.396, 13.292], [2.889, 2.609, 8.539], [9.134, 0.544, 13.481], [1.417, 2.743, 11.114], [7.737, 4.473, 9.772], [6.654, 5.325, 6.08], [2.146, 8.323, 11.963], [2.307, 5.9, 5.819], [6.117, 7.909, 5.44], [5.096, 3.913, 11.427], [0.992, 3.598, 7.013], [4.855, 4.643, 12.793], [8.722, 7.001, 5.611], [7.238, 7.938, 14.235], [6.251, 1.048, 8.587], [8.091, 9.01, 7.893], [4.699, 7.576, 12.194], [3.432, 8.661, 8.465], [2.07, 1.288, 10.714], [3.414, 8.871, 14.88], [0.709, 1.144, 8.461], [0.758, 9.576, 10.131], [4.889, 4.062, 7.593], [9.159, 6.347, 11.37], [2.571, 5.163, 8.294], [4.986, 8.916, 6.065], [1.47, 0.188, 13.533], [1.637, 0.255, 9.468], [10.26, 9.024, 12.591], [0.806, 8.001, 5.573], [0.138, 6.085, 7.237], [6.625, 2.439, 6.442], [6.517, 0.832, 13.244], [7.857, 0.886, 10.988], [10.438, 7.184, 10.878], [0.087, 2.494, 12.012], [8.332, 5.956, 10.044], [3.395, 7.444, 11.38], [2.778, 10.134, 8.458], [0.67, 8.533, 11.367], [1.266, 2.675, 8.348], [3.678, 4.028, 8.659], [6.469, 0.862, 6.962], [4.16, 4.19, 10.15], [5.168, 0.795, 12.27], [8.161, 2.797, 12.759], [7.447, 4.266, 8.222], [7.717, 10.283, 6.906], [4.834, 8.659, 7.671], [3.55, 8.438, 5.378], [6.78, 0.211, 9.934], [1.484, 5.181, 7.068], [7.299, 7.582, 7.656], [2.28, 3.794, 12.029], [7.651, 9.454, 9.386], [-0.095, 9.652, 15.269], [5.354, 0.035, 6.037], [2.592, 0.409, 15.847], [2.321, 7.546, 6.0], [1.767, 7.511, 20.696], [7.68, 6.794, 17.521], [3.006, 3.831, 24.353], [5.452, 7.326, 24.4], [9.798, 2.925, 19.461], [5.771, 5.574, 22.588], [6.888, 0.326, 22.868], [5.07, 7.799, 17.002], [3.05, 5.57, 22.392], [7.108, 0.264, 20.674], [7.353, 9.196, 18.553], [8.305, 9.073, 22.392], [6.889, 3.825, 22.874], [8.259, 7.326, 24.349], [3.005, 0.326, 24.344], [1.64, 7.323, 22.87], [5.447, 0.321, 24.393], [8.864, 3.046, 17.354], [9.769, 0.457, 20.392], [5.654, 5.333, 18.266], [8.495, 9.085, 20.241], [4.777, 9.371, 19.164], [8.253, 0.328, 24.345], [1.548, 1.499, 18.308], [6.064, 0.368, 18.646], [9.553, 5.573, 23.977], [9.75, 7.586, 19.873], [1.64, 3.825, 22.874], [4.305, 9.071, 23.972], [5.77, 2.076, 22.586], [0.525, 9.074, 22.59], [2.738, 5.598, 20.206], [4.172, 7.082, 19.906], [5.45, 3.821, 24.404], [2.33, 5.497, 13.49], [8.299, 2.079, 22.392], [4.302, 5.572, 23.98], [1.637, 0.326, 22.873], [3.05, 2.082, 22.394], [5.88, 7.456, 18.837], [6.891, 7.323, 22.874], [1.024, 1.875, 20.073], [0.521, 5.573, 22.583], [-0.272, 9.473, 17.936], [2.348, 8.922, 18.24], [7.054, 7.581, 20.598], [8.347, 1.882, 20.36], [8.257, 3.831, 24.35], [3.053, 9.071, 22.388], [0.52, 2.074, 22.583], [1.988, 0.176, 20.738], [5.409, 0.131, 16.81], [9.03, 5.084, 18.015], [5.227, 5.165, 16.036], [0.657, 7.698, 18.505], [7.797, 3.624, 16.01], [9.552, 9.073, 23.979], [0.735, 0.324, 16.89], [0.202, 7.321, 24.4], [0.196, 0.326, 24.402], [4.302, 2.074, 23.979], [1.469, 3.854, 20.752], [0.2, 3.822, 24.4], [7.166, 3.641, 20.685], [3.009, 7.324, 24.342], [3.103, 9.01, 20.257], [9.551, 2.074, 23.977], [3.92, 9.349, 16.842], [4.104, 4.244, 20.257], [5.558, 3.419, 19.44], [5.776, 9.072, 22.58], [8.299, 5.576, 22.392], [8.839, 3.394, 10.261], [4.72, 6.75, 14.297], [8.258, 7.248, 12.395], [7.46, 1.965, 18.468], [5.353, 4.659, 17.148], [2.675, 5.884, 11.307], [9.916, 1.664, 16.486], [9.65, 5.202, 20.409], [9.63, 5.003, 12.171], [8.228, 8.933, 16.188], [6.23, 3.485, 14.361], [1.522, 5.898, 18.657], [5.198, 3.397, 17.359], [7.551, 6.943, 13.496], [8.814, 6.252, 17.502], [4.877, 1.622, 19.535], [9.822, 6.911, 17.016], [7.212, 5.77, 13.721], [5.004, 2.302, 11.757], [2.424, 5.118, 12.341]]}, "run_times": ["melt and quench of 2 cells with the learned potential PET-MAD, 64 runs (164 atoms): 3,120 to 6,365 s each on 4 vCPUs (AMD EPYC, Intel Xeon).", "r²SCAN relaxation, 126 runs (164 atoms): 110 to 1,113 s each on 16 vCPUs (AMD EPYC, Intel Xeon).", "HSE06 single point, 4 runs (164 atoms): 417 to 576 s each on 16 vCPUs (AMD EPYC)."]}